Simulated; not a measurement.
{"formula": "Mg2FeO3", "space_group": "P-1", "property": "magnetic ground state among collinear orders", "method": {"name": "r²SCAN+U (U = 2.5 eV on Fe)", "program": "dft", "known_error": "On oxides and halides with a U in our tests, it told rightly whether a magnet has a net moment or is an antiferromagnet in 158 of 184, missed measured ordered moments by 0.3 μB on average, and gave an order to 10 of 11 that really have none. Its competing phases and elements may have used any of our builds. Put on one zero, their energies agreed within 0.13 meV per atom in nine of ten, but about one magnetic run in fifty ended in another state."}, "notes": ["The moments are spins alone, and a site's is that within a sphere whose radius is about 0.4 of its atom's shortest bond.", "A label such as O2 counts that element's sites, in the structure's order.", "The crystal's structure is within 0.1 Å of space group C2/m.", "In our tests on oxides, the gap in r²SCAN with a U missed measured ones by 0.5 eV on average, and was about as often too wide as too narrow.", "With a U, an order of the d orbitals can distort a crystal far more than it really does."], "caution": "Some of these results are doubtful; see the notes after them.", "structure": {"cell": {"a": 2.999, "b": 4.249, "c": 5.18, "alpha": 113.65, "beta": 105.72, "gamma": 90.46}, "sites": [["Mg", "2i", 0.3363, 0.3319, 0.667], ["Fe", "1a", 0, 0, 0], ["O", "1c", 0, 0.5, 0], ["O", "2i", 0.3177, 0.8247, 0.6531]], "relaxed_in": "r²SCAN+U (U = 2.5 eV on Fe)", "starting_structure": "a calculated one from the Open Quantum Materials Database"}, "values": {"magnetic_order": "antiferromagnetic", "kind_of_order_is_decided_in_this_method": true, "net_moment_μB_per_formula_unit": 0.0, "site_moments_μB": {"Fe": [3.45, -3.45], "O2": [0.08, -0.08]}, "list_of_orders": [{"order": "the ground state's order (spins opposed in none of the Fe–Fe pairs at 3.00 Å, all at 4.26 Å, all at 5.18 Å and 2/3 at 5.23 Å)", "energy_meV_per_magnetic_atom": -26}, {"order": "spins opposed in none of the Fe–Fe pairs at 3.00 Å, all at 4.26 Å, 3/4 at 5.18 Å and 2/3 at 5.23 Å", "energy_meV_per_magnetic_atom": -26}, {"order": "spins opposed in none of the Fe–Fe pairs at 3.00 Å, all at 4.26 Å, half at 5.18 Å and 2/3 at 5.23 Å", "energy_meV_per_magnetic_atom": -26}, {"order": "spins opposed in half of the Fe–Fe pairs at 3.00 Å, all at 4.26 Å, half at 5.18 Å and 1/3 at 5.23 Å", "energy_meV_per_magnetic_atom": -19.7}, {"order": "parallel spins", "energy_meV_per_magnetic_atom": 0}]}, "ground_state": {"method": "r²SCAN+U", "program": "dft", "energy_above_hull_meV_per_atom": 16}, "notes_on_the_results": {"notes": ["By their coarse meshes of k-points, the list's energies can be several meV off.", "The crystal's relaxation began in space group Immm with 6 atoms in the primitive cell, and didn't keep that symmetry.", "The lowest calculated mixture of competing phases rests on the fitted energy of Fe, with which that metal's compounds are usually off by 0.1 eV for each of its atoms, and seldom by over 0.3. Alloys and other metal-rich compounds of Fe are left out in r²SCAN+U, and one of them might lower the mixture.", "Spins are parallel out to 3.00 Å, and opposed in all of the Fe–Fe pairs at 4.25 Å and in all at 5.18 Å. The spins form alternating (0 1 −1) layers, 3.8 Å apart. The pairs that O bridges at over 140° are Fe–O–Fe at 4.25 Å (180°), all opposed.", "This is the lowest state found from 11 collinear starts. The list's distances and energies, per Fe, are from rougher runs with fewer k-points, on the structure relaxed from parallel spins. With the two compared states relaxed and with the full k-points, this state lies 26 meV per Fe below parallel spins. The list leaves out further states, from −14.7 up.", "The electrons with a U may settle in several states, and this is the lowest that a search found in this cell. The orbitals with a U have less symmetry than the starting structure, and the atoms were free to follow. A run that starts from free atoms' orbitals, with high parallel spins, ends instead in another insulating state. That lies 3 meV per atom above the lowest state that a search of the orbitals finds, with both on a starting guess that a learned potential had relaxed and DFT hadn't."]}}